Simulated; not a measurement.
{"formula": "CdSbP", "space_group": "C2", "property": "Seebeck coefficient against doping and temperature", "of": {"carriers": "electrons"}, "method": {"name": "Boltzmann equation at a constant relaxation time, on HSE06's bands with spin–orbit coupling, as our own script fitted them to its levels and r²SCAN's", "program": "The DFT code and BoltzTraP2 26.3.1", "known_error": "In our tests on 16 doped crystals with gaps under 1 eV in r²SCAN, it missed 66 measured coefficients by 20 μV/K in the median, and nine in ten by under 70."}, "notes": ["BoltzTraP2 interpolated the bands from 542 k-points that symmetry leaves distinct, and misses further points near the edges by about 2 meV.", "Each mass is that of one parabolic band with as many electrons and the same conductivity or Seebeck coefficient. Those are of the electrons alone, and count the undoped crystal's own among them.", "The values without an axis are for grains of all orientations side by side. In so low a symmetry the axes are the conductivity's principal ones, which are found anew at each doping and temperature.", "While one sign of carrier conducts, the coefficient depends on how the relaxation time changes with energy, and not on its length. The second set of values has scattering in proportion to the density of states, which in doped crystals missed measurements by more, nearly always falling short, and sometimes had the wrong sign.", "Doping only moves the Fermi level in the static crystal's bands, which is crude at 10²¹ per cm³. Phonon drag and polarons are left out, and whether the crystal can be so doped or so heated isn't calculated."], "caution": "Some of these results are doubtful; see the notes after them.", "values": {"net_doping_per_cm3": [1e+18, 1e+19, 1e+20, 1e+21], "seebeck_coefficient_microvolt_per_K": {"300 K": [-356, -171, -62, null], "600 K": [-456, -266, -114, null], "900 K": [-276, -324, -158, null]}, "seebeck_coefficient_with_scattering_by_density_of_states_microvolt_per_K": {"300 K": [-305, -128, -29, null], "600 K": [-392, -202, -60, null], "900 K": [-355, -253, -90, null]}, "seebeck_coefficient_by_axis_microvolt_per_K": {"best conducting": {"300 K": [-356, -170, -55, null], "600 K": [-450, -258, -105, null], "900 K": [-374, -316, -147, null]}, "second": {"300 K": [-354, -170, -69, null], "600 K": [-463, -273, -125, null], "900 K": [83, -339, -168, null]}, "third": {"300 K": [-361, -180, -84, null], "600 K": [-476, -298, -141, null], "900 K": [-476, -343, -187, null]}}, "conductivity_over_relaxation_time_1e18_per_ohm_m_s": {"300 K": [0.12, 1.2, 12, null], "600 K": [0.12, 1.2, 11, null], "900 K": [0.18, 1.1, 11, null]}, "conductivity_over_relaxation_time_by_axis_1e18_per_ohm_m_s": {"best conducting": {"300 K": [0.26, 2.6, 23, null], "600 K": [0.25, 2.4, 22, null], "900 K": [0.33, 2.3, 21, null]}, "second": {"300 K": [0.061, 0.6, 6.3, null], "600 K": [0.061, 0.61, 6.4, null], "900 K": [0.14, 0.63, 6.4, null]}, "third": {"300 K": [0.036, 0.37, 5.2, null], "600 K": [0.042, 0.42, 5.5, null], "900 K": [0.084, 0.5, 5.6, null]}}, "undoped_seebeck_coefficient_microvolt_per_K": {"600 K": 104, "900 K": 30}, "undoped_seebeck_coefficient_with_scattering_by_density_of_states_microvolt_per_K": {"600 K": -281, "900 K": -246}, "undoped_seebeck_coefficient_by_axis_microvolt_per_K": {"best conducting": {"600 K": 411, "900 K": 228}, "second": {"600 K": -330, "900 K": -199}, "third": {"600 K": -632, "900 K": -435}}, "undoped_conductivity_over_relaxation_time_1e18_per_ohm_m_s": {"600 K": 0.0081, "900 K": 0.14}, "undoped_conductivity_over_relaxation_time_by_axis_1e18_per_ohm_m_s": {"best conducting": {"600 K": 0.015, "900 K": 0.25}, "second": {"600 K": 0.0071, "900 K": 0.13}, "third": {"600 K": 0.0021, "900 K": 0.045}}, "undoped_carriers_of_each_sign_per_cm3": {"600 K": 3.2e+16, "900 K": 6.4e+17}, "fermi_level_above_the_conduction_band_bottom_eV": {"300 K": [-0.04, 0.04, 0.21, null], "600 K": [-0.14, -0.01, 0.19, null], "900 K": [-0.24, -0.08, 0.16, null]}, "conductivity_mass_in_electron_masses": {"300 K": [0.24, 0.24, 0.24, null], "600 K": [0.24, 0.24, 0.25, null], "900 K": [0.25, 0.25, 0.25, null]}, "seebeck_mass_in_electron_masses": {"300 K": [0.34, 0.34, 0.46, null], "600 K": [0.38, 0.39, 0.46, null], "900 K": [0.42, 0.43, 0.47, null]}, "highest_power_factor_over_relaxation_time_1e10_W_per_m_K2_s": {"300 K": 4.5, "600 K": 15, "900 K": 30}, "doping_at_that_power_factor_per_cm3": {"300 K": 1e+20, "600 K": 1e+20, "900 K": 2e+20}, "seebeck_coefficient_at_that_power_factor_microvolt_per_K": {"300 K": -60, "600 K": -96, "900 K": -108}, "with_a_coefficient_of_at_least_100_microvolt_per_K": {"highest_power_factor_over_relaxation_time_1e10_W_per_m_K2_s": {"300 K": 3.7, "600 K": 15}, "doping_at_that_power_factor_per_cm3": {"300 K": 3e+19, "600 K": 1e+20}, "seebeck_coefficient_at_that_power_factor_microvolt_per_K": {"300 K": -101, "600 K": -101}}, "gap_of_these_bands_eV": 0.69}, "structure": {"cell": {"a": 4.75, "b": 11.494, "c": 6.212, "beta": 111.72}, "sites": [["Cd", "2a", 0, 0, 0], ["Cd", "2b", 0, 0.3053, 0.5], ["Sb", "4c", 0.0273, 0.6653, 0.7815], ["P", "4c", 0.1934, 0.358, 0.1681]], "relaxed_in": "r²SCAN+rVV10", "starting_structure": "a calculated one from the Alexandria database"}, "ground_state": {"method": "r²SCAN+rVV10", "program": "dft", "energy_above_hull_meV_per_atom": 64, "magnetic_order": "none"}, "notes_on_the_results": {"notes": ["The bands are r²SCAN's, corrected by a fit to HSE06's own levels at 51 k-points. Near the edges the fit misses a point that is left out of it by about 6 meV, on average.", "The bands have a gap of 0.69 eV, against a gap of 0.47 eV in r²SCAN with spin–orbit coupling.", "Within 0.3 eV of their bottom, the conduction bands have minima at Γ (one valley) and at a point near k = (0.33, 1, −0.62) (2 valleys, 0.15 eV higher). Here k is in the reciprocal axes of the conventional cell. Valleys with a barrier of under 15 meV between them count as one.", "The undoped crystal's own electrons and holes change the coefficient by 10 μV/K or more up to 10¹⁸ per cm³ at 900 K, and the second set's often at heavier doping and lower temperature too. Those values hang on the gap, and on giving electrons and holes the same relaxation time.", "The undoped values hang on the gap, and the coefficient above all on the assumption that electrons and holes have the same relaxation time. At 600 and 900 K the two sets disagree even in its sign, so the bands alone don't settle it. At 600 K they hold only for a perfect crystal, since a real one's defects can outnumber so few carriers. At 300 K the gap is too wide for the sums to give them.", "A null Seebeck coefficient at one doping is where the Fermi level would lie over 0.5 eV beyond the gap, which wasn't calculated.", "The highest power factor is sought among the dopings of 10¹⁷ to 10²¹ per cm³ that give the coefficient the carriers' own sign, and leave the Fermi level within 0.5 eV of the gap. At 300 and 600 K its coefficient is under 100 μV/K in size, so the carriers' own conduction of heat would leave a poor thermoelectric.", "The remaining notes are on the crystal's structure and ground state.", "In r²SCAN+rVV10, a gap as narrow as this crystal's is often half the real one, or less."]}, "run_times": {"this_property": ["r²SCAN single point, 2 runs (6 atoms): 9 s (60 k-points) and 45 s (240 k-points) on 4 vCPUs.", "r²SCAN single point with band energies, 4 runs (6 atoms, 160 k-points): from 8 s (bands at 20 k-points) to 34 s (bands at 244 k-points) on 4 vCPUs (Intel Xeon), summing to 75 s.", "r²SCAN+SOC single point with band energies, 9 runs (6 atoms, 144 k-points): from 11 s (bands at 4 k-points) to 24 s (bands at 129 k-points) on 16 vCPUs (AMD EPYC), summing to 2.6 min.", "Gaussian-process model of a hybrid's correction to the bands, 3 runs: 2 to 3 s each on 4 vCPUs (AMD EPYC), summing to 7 s.", "HSE06+SOC single point with band energies, 2 runs (6 atoms, 36 k-points, light settings): 73 s (bands at 16 k-points) and 84 s (bands at 20 k-points) on 16 vCPUs (AMD EPYC).", "BoltzTraP2, band interpolation and Boltzmann transport (6 atoms, 12 bands, 542 irreducible k-points): 47 s on 4 vCPUs (AMD EPYC).", "BoltzTraP2, band interpolation and search for valleys (6 atoms, 12 bands, 542 irreducible k-points): 24 s on 4 vCPUs (AMD EPYC).", "Together these used 98 vCPU-minutes."]}}